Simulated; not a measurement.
{"formula": "Sr2Ir3CuSn4", "space_group": "P-4m2", "property": "optical response and colour of a metal", "method": {"name": "r²SCAN", "program": "dft", "known_error": "In our tests on 21 metals, its reflectance near 633 nm missed the measured one by 4 percentage points in the median, but by 19 to 28 in copper, TiN and AuAl₂, and in an earlier test by 38 in VN."}, "notes": ["The spectrum is that of independent particles, without local fields or spin–orbit coupling. The free electrons' damping isn't calculated, but taken as 0.1 eV. The transitions between bands are smeared by 0.1 eV, and their lifetimes, which would smooth peaks and dips, are left out.", "A reflectance is a flat surface's at normal incidence, and the colour is that of its mirror reflection in daylight. They and ε are means over polarisations. The film is free-standing and has that mean ε, and the sunlight is AM1.5G. The sphere is far smaller than the wavelength, and a value for a range is a mean over photon energy.", "The lowest plasmon is taken as the first energy at which ε₁ rises through zero with an ε₂ under 2, or under 5 if that zero is sharp. The strongest peak of energy loss can lie far higher. Over 8 eV ε₁ often grazes zero, so the plasmon can be many eV wide, and another zero could have counted. Its energy hasn't been tested against measurement."], "structure": {"cell": {"a": 4.587, "c": 10.653}, "sites": [["Sr", "2g", 0, 0.5, 0.2452], ["Ir", "1a", 0, 0, 0], ["Ir", "2g", 0, 0.5, 0.6292], ["Cu", "1b", 0.5, 0.5, 0], ["Sn", "1c", 0.5, 0.5, 0.5], ["Sn", "1d", 0, 0, 0.5], ["Sn", "2g", 0, 0.5, 0.8763]], "relaxed_in": "r²SCAN", "starting_structure": "a calculated one from the Alexandria database"}, "values": {"unscreened_plasma_energy_of_free_electrons_eV": 3.86, "least_unscreened_plasma_energy_over_polarisations_eV": 2.37, "polarisation_of_plasmon_and_onset": "across c", "lowest_plasmon_eV": 12.88, "interband_onset_eV": null, "reflectance_percent": {"450 nm": 49, "550 nm": 53, "633 nm": 57, "650 nm": 59}, "permittivity_at_633_nm": {"ε1": -5.8, "ε2": 11}, "interband_ε2": {"0.5 eV": 84, "0.75 eV": 59, "1 eV": 37, "1.25 eV": 25, "1.5 eV": 19, "2 eV": 11, "3 eV": 7.3, "5 eV": 6.7}, "plasmonic_quality_−ε1/ε2_at_633_nm": 0.52, "colour_CIELAB": {"L*": 78, "a*": 1, "b*": 5, "C*": 5}, "sunlight_absorbed_by_an_opaque_piece_percent": 37, "daylight_through_a_10_nm_film_percent": 37, "width_of_hyperbolic_range_eV": 0.0, "absorption_of_a_small_sphere_in_water_um2_per_um3": {"400 to 700 nm": 27, "700 to 1350 nm": 5.6}, "mean_interband_ε2_from_800_to_2500_nm": 41}, "ground_state": {"method": "r²SCAN", "program": "dft", "energy_above_hull_meV_per_atom": 45, "magnetic_order": "none"}, "notes_on_the_results": {"notes": ["The free electrons' plasma energy is 3.86 eV (4.4 across c and 2.4 along c). The plasmon is given for light polarised across c, where the crystal conducts best. That polarisation's ε₁ first rises through zero at 3.80 eV, but with an ε₂ of 5.2 that is too damped to count as a plasmon. The lowest zero that is sharp, or has little loss, is the plasmon at 12.88 eV.", "Up to 8 eV, the mean ε₂ of the transitions between bands has a local peak of 7.5 at 5.2 eV. For light polarised across c, the ε₂ of the transitions between bands is already over 1 at 0.3 eV, the lowest energy that is looked at, so no onset is given. A clear window, in which it stays under 1 just above the plasmon, is looked for only where the plasmon lies under 5 eV.", "At 633 nm, by axis, ε is −4.2 + 11i across c and −9.0 + 12i along c. Depending on the polarisation, it reflects 53% across c and 65% along c, a contrast of 11 points by the unrounded values.", "Between 0.5 and 5 eV, a small sphere of it in water absorbs with its most prominent peak at 3.60 eV, where its cross-section for each volume is 56 μm² per μm³ and ε is −0.39 + 4.5i for the polarisation that absorbs most. The sphere's plasmon needs ε₁ near −3.5 and a small ε₂.", "From 6.60 eV to 7.24 eV, ε₁ is negative for one polarisation and positive for another, and that is the widest of several such stretches. But to count as hyperbolic it has to be larger in size than ε₂ in both, and no such range is 0.05 eV wide. Within that stretch it comes nearest at 7.09 eV, where ε is −0.73 + 6.1i across c and 0.68 + 5.6i along c."]}, "run_times": {"this_property": ["r²SCAN single point with independent-particle optics (10 atoms, 256 k-points, 128-point k-mesh for the optics, 167 bands, k·p interpolation between the k-points): 1.7 min on 4 vCPUs (AMD EPYC)."]}}